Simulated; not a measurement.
{"formula": "SmRh", "space_group": "Pm-3m", "property": "electron–phonon coupling and superconductivity", "method": {"name": "An attempt at harmonic phonons and their coupling to the electrons by linear response in r²SCAN, without spin–orbit coupling, and then at the isotropic Eliashberg equations, with an assumed μ* of 0.13, the conventional value (arXiv:cond-mat/9604124), which we take at the phonons' root mean square energy", "program": "our DFT code"}, "notes": ["Our DFT code relaxed the crystal again in r²SCAN, where its volume is the same. Linear response gave its harmonic phonons and their coupling to the electrons, on a mesh that stands for a supercell 15 Å wide. The electrons' smearing of 0.4 eV, with which the phonons were calculated, can hide a weak charge-density wave. For the sums over the Fermi surface, the phonons and their coupling were interpolated onto a much denser mesh.", "The remaining notes are on the crystal's structure and ground state.", "A real form can lie above another if it is made at high pressure or temperature. DFT can also misrank two forms, as r²SCAN puts rutile above anatase, and hcp Co above bcc.", "Sm is calculated as trivalent, with its 4f electrons held in the core, so their moment and levels are left out. Its PAW file is pslibrary's, regenerated with an added f projector that was set by agreement with VASP."], "caution": "Some of these results are doubtful; see the notes after them.", "values": {"electron_phonon_coupling_lambda": null, "superconducting_temperature_without_4f_moments_K": null}, "structure": {"cell": {"a": 3.477}, "sites": [["Sm", "1a", 0, 0, 0], ["Rh", "1b", 0.5, 0.5, 0.5]], "relaxed_in": "r²SCAN", "starting_structure": "a measured one from the Crystallography Open Database"}, "ground_state": {"method": "r²SCAN", "program": "our DFT code", "energy_above_hull_meV_per_atom": 8, "magnetic_order_without_4f_moments": "none"}, "notes_on_the_results": {"notes": ["No value is given. Its Fermi surface has features that are too fine for the mesh. There were 5 runs, in which the phonons' mesh, the k-points and the Fermi surface's mesh stood for supercells of the following widths. At 15, 44 and 118 Å, the Fermi surface wasn't well resolved, and λ was 0.38. At 15, 44 and 157 Å, the same happened. At 15, 44 and 207 Å, the same happened. At 15, 44 and 275 Å, the same happened. At 15, 44 and 364 Å, the same happened. No larger mesh was tried, by our limits on a calculation's memory and time.", "The run's numbers follow all the same. They may be far off.", "Coupling: λ = 0.38, with 0.77 states per eV per atom at r²SCAN's Fermi level. The density of states is averaged over much less than 0.1 eV, and a mean over that range differs from it. The phonons that couple have a logarithmic mean of 8.2 meV and a root mean square of 10.6 meV, so λ⟨ω²⟩ = 42 meV². That product goes inversely as the mass of the atoms that move, so it weighs light atoms most, and compares the strength of scattering only between crystals of like masses. The highest phonon is 19.6 meV.", "Phonons under 9.6 meV give half of λ. By wavevector, the 18% of the zone that couples most strongly gives half. The three lowest of the 6 branches give 74%. By the atoms that move, Sm gives 0.18 and Rh gives 0.20.", "Transition: the isotropic Eliashberg equations give none down to 0.1 K with an assumed repulsion of μ* = 0.13, and 0.24 K with 0.10. The anisotropic equations, which let the gap vary over the Fermi surface as it can in a clean crystal, and follow the density of states away from the Fermi level, give 0.18 K.", "The coupling makes the electrons 1 + λ = 1.38 times as heavy, and with that their heat capacity over the temperature is γ = 4.99 mJ/(mol K²) per formula unit. The bands alone give a plasma energy of E = 4.0 eV and a Fermi speed of v = 0.41 × 10⁶ m/s, in the mean over directions. With no isotropic transition, no gap, penetration depth or coherence length is given.", "With an eighth of the points on the mesh for the Fermi surface, λ comes out within 1%. The density of states on the mesh for the Fermi surface is 22% above the converged one, so λ is probably about as much too high. The figure that is given for the states at the Fermi level is the converged one, and not the mesh's. These numbers are from the run at 15, 44 and 364 Å. At q = (0.5, 0, 0) and q = (0.5, 0.5, 0) in the reciprocal axes of the cell that is given, where a distortion would double the primitive cell, the phonons are merely interpolated, so an instability there could be missed.", "The Fermi level lies on a narrow peak, where the density of states is 52% above its mean over about 0.2 eV either way. The smeared phonons don't feel that peak, and scattering would wash it out, so λ may be too high. The 4f moments of Sm, which would break the pairs and could remove any transition, are left out.", "The remaining notes are on the crystal's structure and ground state.", "The crystal lies 8 meV per atom above another structure of this formula, one built by analogy with a form of CeRh, in space group Cmcm."], "on_the_method": {"known_error": "In our tests on 39 superconductors it gave 0.3 to 5.5 times the measured transition temperature, and typically 1.3 times, on 20 its λ was typically 1.5 times the value inferred from experiment, and a few metals that hardly superconduct, or don't, got transitions of up to 12 K, but no crystal in those tests has 4f moments. Those runs had passed the checks that this one failed."}}, "run_times": {"this_property": ["Our DFT code, r²SCAN single point (2 atoms, 256 k-points): 4 s on 4 vCPUs (Intel Xeon).", "Our DFT code, r²SCAN relaxation, 2 runs (2 atoms, 2 steps): 6 s (2,000 k-points) and 7 s (5,324 k-points) on 4 vCPUs (Intel Xeon).", "Our DFT code, r²SCAN DFPT electron–phonon coupling with its ground state, Boltzmann resistivity and Eliashberg equations, 3 runs (2 atoms, 1,458 k-points, 54-point q-mesh): from 3.9 min (148,176-point fine k- and q-mesh) to 5.3 min (65,536-point fine k- and q-mesh) on 16 vCPUs (Intel Xeon), summing to 14 min.", "Our DFT code, r²SCAN DFPT electron–phonon coupling with its ground state, Boltzmann resistivity and Eliashberg equations, 2 runs (2 atoms, 1,458 k-points, 54-point q-mesh): 4.9 min (351,232-point fine k- and q-mesh) and 20 min (810,448-point fine k- and q-mesh) on 60 vCPUs (Intel Xeon).", "Together these used 29 vCPU-hours."]}}